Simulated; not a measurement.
{"formula": "TlCuHfTe2Se", "space_group": "Cmcm", "property": "electric field gradients and quadrupole couplings", "method": {"name": "r²SCAN+rVV10", "program": "dft", "known_error": "In our tests on 74 crystals, 83 quadrupole couplings of various elements lay typically 10% from the measured ones, and within 25% four times in five, though small ones can be far off."}, "notes": ["The gradients are for atoms at rest. Vzz is the tensor's principal value of largest size. A coupling is the size of eQVzz/h, for the isotope's tabulated quadrupole moment Q (Stone, IAEA, INDC(NDS)-0833, 2021).", "Spin–orbit coupling is left out, which can move the gradients at and beside Tl, Hf and Te. In our tests it moved some heavy elements' by next to nothing, and Bi's in Bi₂Se₃ by over half.", "We haven't compared a gradient at Tl with measurement, so the known error doesn't cover it.", "The remaining notes are on the crystal's structure and ground state.", "The ground state's two gaps alone don't show whether spin–orbit coupling has inverted the bands.", "r²SCAN+rVV10 puts Cu's and Ag's filled d levels too high, so such a compound's gap is typically 0.6 to 1.1 eV too narrow, and can close."], "structure": {"cell": {"a": 4.001, "b": 15.091, "c": 10.294}, "sites": [["Tl", "4c", 0, 0.2644, 0.25], ["Cu", "4c", 0, 0.5325, 0.25], ["Hf", "4a", 0, 0, 0], ["Te", "8f", 0, 0.3657, 0.5494], ["Se", "4c", 0, 0.9404, 0.25]], "relaxed_in": "r²SCAN+rVV10", "starting_structure": "a calculated one from the Open Quantum Materials Database"}, "values": {"sites": {"Tl": {"Vzz_1e21_V_per_m2": -6.09, "asymmetry": 0.33}, "Cu": {"Vzz_1e21_V_per_m2": 1.93, "asymmetry": 0.47, "Vzz_axis": "along c", "isotope": "63Cu", "quadrupole_coupling_size_MHz": 10.3, "highest_NQR_line_MHz": 5.33}, "Hf": {"Vzz_1e21_V_per_m2": -7.74, "asymmetry": 0.12, "isotope": "177Hf", "quadrupole_coupling_size_MHz": 630, "highest_NQR_line_MHz": 135}, "Te": {"Vzz_1e21_V_per_m2": 7.46, "asymmetry": 0.02}, "Se": {"Vzz_1e21_V_per_m2": 3.31, "asymmetry": 0.07}}}, "ground_state": {"method": "r²SCAN+rVV10", "program": "dft", "energy_above_hull_meV_per_atom": 5, "magnetic_order": "none"}, "notes_on_the_results": {"notes": ["By Löwdin's projections, Cu's d orbitals hold 9.77 electrons, and dxy + dx²−y² − (dxz + dyz)/2 − dz² is +0.04, with z along the axis of Vzz. These counts move charge from anions to cations, so they compare only between sites with like neighbours, and to about 0.03 electron. A positive imbalance makes Vzz more positive, but uneven p orbitals, which aren't counted, often outweigh it."]}, "run_times": {"this_property": ["r²SCAN+rVV10 single point with electric field gradients (12 atoms, 120 k-points): 57 s on 4 vCPUs (Intel Xeon).", "r²SCAN+rVV10 single point (12 atoms, 120 k-points): 65 s on 4 vCPUs (Intel Xeon).", "Together these used 8.1 vCPU-minutes."]}}